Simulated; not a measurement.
{"formula": "Ba2Ru3O8", "space_group": "C2/m", "property": "band gap and magnetic moments under pressure", "method": {"name": "r²SCAN, from cells of slightly less and more volume with the shape and atoms relaxed, at 0 K", "program": "dft", "known_error": "In our tests of r²SCAN on nine mostly stiff crystals without moments, the gap's dE/d ln V was on average 1.0 eV from the measured one and its dE/dP 7 meV per GPa, though a soft crystal's error per GPa can be many times that, and those tests say nothing of a magnet's slopes."}, "notes": ["The remaining notes are on the crystal's structure and ground state.", "r²SCAN can choose the wrong magnetic order, or give one to a crystal that really has none."], "caution": "Some of these results are doubtful; see the notes after them.", "structure": {"cell": {"a": 12.1, "b": 6.38, "c": 5.374, "beta": 110.41}, "sites": [["Ba", "4i", 0.2828, 0, 0.822], ["Ru", "2a", 0, 0, 0], ["Ru", "4h", 0, 0.2553, 0.5], ["O", "4i", 0.0884, 0, 0.3999], ["O", "4i", 0.402, 0, 0.5134], ["O", "8j", 0.0894, 0.2137, 0.8784]], "relaxed_in": "r²SCAN", "starting_structure": "a calculated one from the Alexandria database"}, "values": {"gap_slope_with_pressure_meV_per_GPa": -5.4, "gap_slope_with_log_volume_eV": 0.61, "least_direct_gap_slope_with_log_volume_eV": 0.5, "log_moment_slope_with_log_volume": 0.54, "hydrostatic_bulk_modulus_GPa": 114}, "ground_state": {"method": "r²SCAN", "program": "dft", "energy_above_hull_meV_per_atom": 67, "band_gap_eV": 0.53, "magnetic_order": "antiferromagnetic"}, "notes_on_the_results": {"notes": ["With 2% less and more volume (steps of 0.02 in ln V), and the shape and atoms relaxed, in the same magnetic order, the pressure changes by +2.37 and −2.20 GPa, which is a bulk modulus of 114 GPa. Each 1% of volume changes a by 0.57%, b by 0.30% and c by 0.15%, and the angles too.", "The r²SCAN gap changes by −12 meV when squeezed and by +13 meV when stretched, so dE/d ln V is 0.61 eV and dE/dP is −5.4 meV per GPa.", "The least direct gap changes by −10 meV when squeezed and by +10 meV when stretched, so its dE/d ln V is 0.50 eV and its dE/dP is −4.4 meV per GPa.", "The integral of the spin density's size, which is 0.37 μB per atom, changes by −1.09% when squeezed and by +1.07% when stretched, so d ln m/d ln V is 0.54.", "A slope of under 1 eV in the volume is within the method's error, so even its sign is unsure.", "The remaining notes are on the crystal's structure and ground state.", "In its magnetic order, a distortion strains the crystal by up to 0.4% and shifts atoms by up to 0.03 Å, which is averaged out in the structure that is given.", "Without a U, the gap in r²SCAN of a compound with moments on an open d shell can be several times too narrow.", "The ground state leaves out spin–orbit coupling, which is strong on Ru, and can change or remove the moments, and with them the order and any gap."]}, "run_times": {"this_property": ["r²SCAN relaxation in a fixed cell, 11 runs (26 atoms, 105 k-points, spin-polarised): from 59 s (4 steps) to 1.7 min (6 steps) on 16 vCPUs (AMD EPYC), summing to 14 min.", "r²SCAN single point with band energies, 3 runs (26 atoms, 105 k-points, bands at 65 k-points, spin-polarised): 45 to 55 s each on 16 vCPUs (AMD EPYC), summing to 2.5 min.", "Together these used 4.3 vCPU-hours."]}}